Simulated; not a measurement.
{"conductor": "Mo (bcc)", "space_group": "Im-3m (229)", "shape": "a free-standing wire along [111]", "atoms_in_the_bare_cut's_repeat": "Mo3", "nominal_diameter_nm_at_r²SCAN's_lattice": 0.47, "series": ["The wires of Mo (bcc) along [111]"], "about": "The ballistic conductance counts the channels that are open along the current, with the atoms at rest. It's the most that this perfect periodic structure could pass, with ideal contacts, and isn't a resistivity: a real line conducts far less once it's longer than a mean free path, and roughness can scatter its surface's states most.", "method": "Plane-wave PAW DFT in VASP, in r²SCAN, PBEsol, RPBE and PBEsol+SOC, at 450 eV, with the datasets Mo_pv, about 11 Å of vacuum and no dipole correction. The structure is r²SCAN's, and in PBEsol and RPBE it's scaled evenly to that method's own bulk volume, without being relaxed again. PBEsol+SOC adds spin–orbit coupling to PBEsol's converged potential, without further self-consistency. The self-consistent run, which gives the work function, has a Gaussian smearing of 0.06 eV, and k-points that span 60 Å or more. In its fixed potential we took the bands and their slopes at 90 k-points in r²SCAN, on a mesh that is 4 times as fine near the Fermi level. Our own script then continued each level linearly across its cell of that mesh, found the chemical potential at 300 K, and averaged the number of open channels over the electrons' energies. The bulk's values are calculated likewise, along the same direction. The nominal diameter and cross-section are those of a cylinder that holds the conductor's atoms at the bulk's mean volume for an atom. The excess energy is at 0 K, over as much of the bulk crystal as its atoms make. 1 fΩ m² is 10⁻¹⁵ Ω m², and one quantum is 77.5 µS.", "structure_found_by": "Of the round cuts of about this diameter through the crystal, we took the one that breaks the fewest bonds for its girth, by a count of bonds and not by DFT. It keeps r²SCAN's bulk lattice along its axis, in the shortest repeat. PBEsol relaxed all its atoms, both as cut and from a shaken start with no symmetry. The shaken one ended no lower, to within 4 meV, so r²SCAN then relaxed the other. Longer repeats and other packings weren't searched, so it needn't be the lowest form, and a real wire might reconstruct or break up. r²SCAN's relaxation has 0.1 eV of smearing, and k-points that span 40 Å or more. With those it also tried a start with parallel moments and one with mixed signs. The cell is 0.051 eV lower with moments, so it was relaxed again with them, and the other methods start from those. Each method's final run also started from larger moments, whose state is taken, with no further relaxation, if it's over 3 meV lower. r²SCAN was also searched again with its final run's settings, from parallel and mixed moments, and the lowest settled state is taken if it's over 3 meV lower, in that method alone and with no further relaxation. Another magnetic order may be lower still.", "tests": "Our sums gave free electrons' exact conductance within 1% in one, two and three dimensions, but they can miscount at a node or a small gap, usually upwards, unless the mesh there is very fine. Several metals' bulk conductances are within about 1% of those that a second code, our DFT code, gave by another method, and CoSi's and CuAl2's within 3%. A finer mesh moved most tested bulks' by at most about 1%. In six wires, of Cu, Ru, Mo, NiAl, CoSi and NbAs, a cutoff of 600 eV, 5 Å more vacuum or denser k-points in the self-consistent run moved r²SCAN's conductance by at most 1.3%, its excess energy by 0.2% and its work function by 0.09 eV (2%). Two other settings matter more. ", "lab_check": "The conductance hasn't been checked against measurements. The work functions missed our check, on 24 clean faces of ten elements, in films of 1.5 nm or more, against Derry, Kern and Worth's recommended values (as arXiv:1902.07811 quotes them). On average r²SCAN's were 0.28 eV (5.9%) off, PBEsol's 0.20 eV (4.2%) and RPBE's 0.41 eV (8.7%), mostly too low, where our mark was 5%. Their changes between faces were 38 to 43% off, against a mark of 35%, though about 89% had the right sign.", "doubts": ["Some of these results are doubtful; see the notes after them."], "results": {"r²SCAN": {"ballistic_conductance_along": {"[111]": {"in_quanta_of_2e2_over_h": 3.56, "per_area_of_the_cross_section_per_fOhm_m2": 1.6, "the_bulk's_per_fOhm_m2": 1.2, "over_the_bulk's": 1.33, "quanta_with_the_chemical_potential_shifted_by_eV": {"-0.2": 4.41, "-0.1": 3.68, "+0.1": 4.26, "+0.2": 5.07}, "percent_in_the_up_spin": 70, "conductivity_over_the_bulk's_if_all_states_had_one_lifetime": 1.08}}, "density_of_states_at_the_chemical_potential_per_eV_and_atom_of_the_conductor": 0.883, "the_bulk's_density_of_states": 0.543, "work_function_eV": 4.07, "excess_energy_eV_per_atom": 2.707, "excess_energy_per_nominal_surface_J_m2": 3.24, "moments_in_the_atoms'_spheres_muB": {"least": 0.14, "most": 0.57, "sum": 0.87}, "another_state_of_the_spins": {"from": "larger starting moments", "the_cell's_energy_over_the_state_above_eV": 0.001, "moments_muB": {"least": 0.4, "most": 0.41, "sum": 1.22}}}, "PBEsol": {"lengths_scaled_by": 0.992, "ballistic_conductance_along": {"[111]": {"in_quanta_of_2e2_over_h": 6.98, "per_area_of_the_cross_section_per_fOhm_m2": 3.19, "the_bulk's_per_fOhm_m2": 1.29, "over_the_bulk's": 2.47, "quanta_with_the_chemical_potential_shifted_by_eV": {"-0.2": 6.03, "-0.1": 6.6, "+0.1": 6.98, "+0.2": 6.7}, "conductivity_over_the_bulk's_if_all_states_had_one_lifetime": 1.54}}, "density_of_states_at_the_chemical_potential_per_eV_and_atom_of_the_conductor": 1.9, "the_bulk's_density_of_states": 0.584, "work_function_eV": 4.16, "excess_energy_eV_per_atom": 2.782, "excess_energy_per_nominal_surface_J_m2": 3.38, "moments_in_the_atoms'_spheres_muB": "none"}, "RPBE": {"lengths_scaled_by": 1.0062, "ballistic_conductance_along": {"[111]": {"in_quanta_of_2e2_over_h": 6.94, "per_area_of_the_cross_section_per_fOhm_m2": 3.08, "the_bulk's_per_fOhm_m2": 1.22, "over_the_bulk's": 2.52, "quanta_with_the_chemical_potential_shifted_by_eV": {"-0.2": 6.23, "-0.1": 6.1, "+0.1": 6.77, "+0.2": 6.29}, "conductivity_over_the_bulk's_if_all_states_had_one_lifetime": 1.57}}, "density_of_states_at_the_chemical_potential_per_eV_and_atom_of_the_conductor": 2.02, "the_bulk's_density_of_states": 0.602, "work_function_eV": 3.91, "excess_energy_eV_per_atom": 2.362, "excess_energy_per_nominal_surface_J_m2": 2.79, "moments_in_the_atoms'_spheres_muB": "none", "another_state_of_the_spins": {"from": "larger starting moments", "the_cell's_energy_over_the_state_above_eV": 0.007, "moments_muB": {"least": 0.16, "most": 0.17, "sum": 0.49}}}, "PBEsol+SOC": {"lengths_scaled_by": 0.992, "ballistic_conductance_along": {"[111]": {"in_quanta_of_2e2_over_h": 6.94, "per_area_of_the_cross_section_per_fOhm_m2": 3.17, "the_bulk's_per_fOhm_m2": 1.28, "over_the_bulk's": 2.48, "quanta_with_the_chemical_potential_shifted_by_eV": {"-0.2": 6.13, "-0.1": 6.47, "+0.1": 6.84, "+0.2": 6.39}, "conductivity_over_the_bulk's_if_all_states_had_one_lifetime": 1.54}}, "density_of_states_at_the_chemical_potential_per_eV_and_atom_of_the_conductor": 1.93, "the_bulk's_density_of_states": 0.583}}, "agreement_on_the_conductance_per_area": {"[111]": {"range_across_methods_as_percent_of_their_mean": 58, "it_is": "above the bulk's in every method"}}, "inside_the_wire": {"about": "In r²SCAN. The shares of the conductance along [111] weigh each state by its projections on the atoms' spheres, which favour d orbitals.", "a_bond_joins_atoms_of_the_ideal_cut_within_A": 3.28, "percent_of_the_bulk's_bonds_lost": 57, "mean_change_in_a_bond's_length_percent": -7.2, "widest_distance_across_between_nuclei_A": 2.2, "percent_of_atoms_that_lost_a_bond": 100, "percent_of_the_conductance_on_those": 100}, "structure_in_r²SCAN": {"repeat_A": [[2.7315, 0.0, 0.0]], "currents'_directions": {"[111]": [1.0, 0.0, 0.0]}, "atoms_A": [["Mo", -0.001, 3.498, 4.786], ["Mo", 1.821, 4.609, 6.702], ["Mo", 0.912, 2.394, 6.698]], "their_moments_muB": [0.36, -0.08, 0.36]}, "notes_on_the_results": {"doubts": ["The density hadn't fully settled in the relaxation's last step, so the structure and the moments that are listed with it are less sure.", "It has moments in r²SCAN, unlike the bulk in these runs. r²SCAN tends to overestimate a metal's moments, so they may be too large or spurious.", "The largest moment in r²SCAN was 0.36 μB in the relaxation, and 0.57 μB in a final run from those moments, with a narrower smearing and denser k-points, so the moments are unsure.", "The methods differ by over half on the largest moment, which is part of their spread.", "In r²SCAN and RPBE two starts ended in different states of the spins. "]}, "run_times": ["r²SCAN relaxation of a bulk crystal, in VASP, 2 runs (1 atoms): 13 to 24 s each on 16 vCPUs (AMD EPYC).", "r²SCAN bands of a bulk crystal, in VASP (1 atoms): 185 s on 16 vCPUs (AMD EPYC).", "PBEsol relaxation of a bulk crystal, in VASP, 2 runs (1 atoms): 6 to 12 s each on 16 vCPUs (AMD EPYC).", "PBEsol bands of a bulk crystal, in VASP (1 atoms): 104 s on 16 vCPUs (AMD EPYC).", "RPBE relaxation of a bulk crystal, in VASP, 2 runs (1 atoms): 9 to 10 s each on 16 vCPUs (AMD EPYC).", "RPBE bands of a bulk crystal, in VASP (1 atoms): 79 s on 16 vCPUs (AMD EPYC).", "PBEsol bands with spin–orbit coupling of a bulk crystal, in VASP (1 atoms): 336 s on 16 vCPUs (AMD EPYC).", "PBEsol relaxation of a wire, in VASP, 2 runs (3 atoms): 31 to 39 s each on 16 vCPUs (AMD EPYC).", "r²SCAN relaxation of a wire, in VASP, 2 runs (3 atoms): 41 to 110 s each on 16 vCPUs (AMD EPYC, Intel Xeon).", "r²SCAN single point of a wire, in VASP, 5 runs (3 atoms): 99 to 342 s each on 16 vCPUs (AMD EPYC).", "r²SCAN bands of a wire, in VASP (3 atoms): 535 s on 16 vCPUs (AMD EPYC).", "r²SCAN single point of a bulk crystal, in VASP (1 atoms): 33 s on 16 vCPUs (AMD EPYC).", "PBEsol bands of a wire, in VASP (3 atoms): 161 s on 16 vCPUs (Intel Xeon).", "PBEsol single point of a wire, in VASP (3 atoms): 49 s on 16 vCPUs (AMD EPYC).", "PBEsol single point of a bulk crystal, in VASP (1 atoms): 22 s on 16 vCPUs (Intel Xeon).", "RPBE bands of a wire, in VASP (3 atoms): 207 s on 16 vCPUs (Intel Xeon).", "RPBE single point of a wire, in VASP (3 atoms): 36 s on 16 vCPUs (AMD EPYC).", "RPBE single point of a bulk crystal, in VASP (1 atoms): 19 s on 16 vCPUs (AMD EPYC).", "PBEsol bands with spin–orbit coupling of a wire, in VASP (3 atoms): 318 s on 16 vCPUs (AMD EPYC)."]}